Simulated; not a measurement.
{"formula": "SrNbVO6", "space_group": "P3", "property": "surface energy and band edges", "of": {"face": "(1 1 -2 2)", "terminations": ["O, with V at 0.14 Å beneath it as cut", "O, with Nb at 0.10 Å, O at 0.19 Å and SrO3 at 0.31 Å beneath it as cut"]}, "method": {"name": "r²SCAN on a slab", "program": "dft"}, "notes": ["The slab's two sides differ, so its energy and stress are their means, and any pair of numbers is in the order of the terminations.", "The slab is bare and stoichiometric. A learned potential (PET-OMat) chose its cut.", "The remaining notes are on the crystal's structure and ground state.", "In our tests on thirteen oxides of pentavalent V, the gap in r²SCAN was from 13% narrower than the measured one to 30% wider, and more often wider."], "caution": "Some of these results are doubtful; see the notes after them.", "values": {"mean_surface_energy_J_per_m2": null, "ionisation_energy_eV": null, "electron_affinity_eV": null}, "structure": {"cell": {"a": 5.161, "c": 5.337}, "sites": [["Sr", "1a", 0, 0, 0], ["Nb", "1b", "1/3", "2/3", 0.4476], ["V", "1c", "2/3", "1/3", 0.5534], ["O", "3d", 0.3841, 0.0158, 0.2974], ["O", "3d", 0.3946, 0.3824, 0.704]], "relaxed_in": "r²SCAN", "starting_structure": "a calculated one from the Alexandria database", "slab": {"atoms": 81, "thickness_A": 16.7, "surface_cell": {"a": 7.42, "b": 8.94, "gamma": 90.0}}}, "ground_state": {"method": "r²SCAN", "program": "dft", "energy_above_hull_meV_per_atom": 47, "magnetic_order": "none"}, "notes_on_the_results": {"notes": ["As cut, the slab has an electric field inside, from a polar cut or from charge that passes between its sides, and it wasn't relaxed. Another termination of this face needn't have one. Such a field tilts a slab's levels, and makes its energy depend on its thickness. So its figures are unreliable, and none is given as a value.", "The cut breaks 6.0 Sr–O (2.51 to 2.55 Å), 3.0 Nb–O (1.87 to 2.14 Å) and 3.0 V–O (1.74 to 2.07 Å) bonds per nm², for the two new faces together."], "on_the_method": {"known_error": "None applies, since it gives no value."}}, "run_times": {"this_property": ["The learned potential PET-OMat, first guess at the structure, which DFT may not use (9 atoms): 7 s on 4 vCPUs (AMD EPYC).", "The learned potential PET-OMat, screening and relaxations of candidate slabs, 5 runs (at most 128 atoms): from 2.0 min (1 face) to 8.5 min (12 faces) on 16 vCPUs, summing to 18 min.", "r²SCAN single point, 11 runs (cell with vacuum): from 15 s (54 atoms, 6 k-points) to 52 s (81 atoms, 9 k-points) on 16 vCPUs, summing to 5.9 min.", "r²SCAN single point, 6 runs: from 11 s (9 atoms, 96 k-points) to 48 s (36 atoms, 6 k-points, cell with vacuum) on 4 vCPUs, summing to 1.9 min.", "r²SCAN relaxation in a fixed cell, 4 runs (cell with vacuum): from 16 s (36 atoms, 6 k-points, 7 steps) to 1.7 min (90 atoms, 8 k-points, 10 steps) on 16 vCPUs (AMD EPYC), summing to 3.4 min.", "r²SCAN single point with band energies, 2 runs (cell with vacuum): 59 s (54 atoms, 12 k-points, bands at 29 k-points) and 84 s (90 atoms, 8 k-points, bands at 22 k-points) on 16 vCPUs (AMD EPYC).", "r²SCAN single point with band energies (9 atoms, 4×4×4 k-mesh, bands at 1 k-point): 6 s on 4 vCPUs (AMD EPYC).", "HSE06 single point with band energies (9 atoms, 4×4×4 k-mesh, bands at 3 k-points): 17 s on 16 vCPUs (AMD EPYC).", "HSE06 single point, 2 runs (6 k-points, cell with vacuum): 92 s (54 atoms) and 97 s (36 atoms) on 16 vCPUs.", "Together these used 8.9 vCPU-hours.", "These runs were for 6 cuts of its faces together."]}}